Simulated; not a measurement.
{"formula": "Zr2Co", "space_group": "I4/mcm", "property": "an error bar on a formation energy", "method": {"name": "BEEF-vdW's ensemble, starting from the crystal as relaxed in r²SCAN", "program": "VASP 6.6.1", "settings": {"compare": "elements"}, "run_in": "BEEF-vdW", "as_run": ["Energies in BEEF-vdW, by VASP. Each spread is one standard deviation over its ensemble of functionals, with the structures and densities held.", "The crystal was relaxed again in BEEF-vdW, from its ground state's magnetic order, and its volume fell by 0.4% and it lost its moments."], "by_quantity": ["formation energy: BEEF-vdW, with its ensemble's spread"], "in_general": "The crystal, its elements and competing phases are relaxed in BEEF-vdW, a trained functional with an ensemble of variants (Wellendorff et al., 2012). Of our 124 nonmagnetic compounds, 65% had a measured enthalpy within one spread. BEEF-vdW's formation enthalpies were 0.18 eV per atom too shallow for insulators, 0.12 for carbides, nitrides and borides, and about right for intermetallics. The spread misses errors that all variants share, as in NiO. VASP gives the energies, their parts, forces and stresses, and ASE makes the ensemble's members from the parts. Our own scripts step the structures to their minima, take differences between phases, and work out the members' spread and shares."}, "notes": ["Energies in BEEF-vdW, by VASP. Each spread is one standard deviation over its ensemble of functionals, with the structures and densities held.", "It wasn't set against any competing phase.", "All the ensemble's functionals are GGAs, so its spread leaves out what a U or exact exchange would do to d or f electrons with moments. Our 124 test compounds had no moments."], "structure": {"cell": {"a": 6.317, "c": 5.598}, "sites": [["Zr", "8h", 0.1752, 0.6752, 0], ["Co", "4a", 0, 0, 0.25]], "relaxed_in": "r²SCAN", "starting_structure": "a measured one from the Crystallography Open Database"}, "values": {"formation_energy_in_BEEF-vdW_in_eV_per_atom": -0.245, "spread_of_the_formation_energy_over_BEEF-vdW's_ensemble_in_eV_per_atom": 0.054}, "notes_on_the_results": {"notes": ["The crystal was relaxed again in BEEF-vdW, from its ground state's magnetic order, and its volume fell by 0.4% and it lost its moments.", "Formation energy: −0.245 eV per atom, with a spread of 0.054, from hcp Zr (space group P6_3/mmc) and ferromagnetic hcp Co (space group P6_3/mmc)."], "on_the_method": {"uncertainty_of_the_calculation": {"formation energy": "0.05 eV per atom"}}}, "run_times": {"this_calculation": ["VASP, BEEF-vdW single point, 4 runs (12 atoms): from 74 s (24 k-points, spin-polarised, light settings) to 13 min (240 k-points, spin-polarised) on 16 vCPUs, summing to 30 min.", "The learned potential PET-OMat, finite-difference Hessian to precondition DFT's relaxation, 2 runs (12 atoms): 9 to 10 s each on 4 vCPUs (AMD EPYC).", "VASP, BEEF-vdW relaxation, 2 runs (12 atoms): 11 min (108 k-points, 5 steps) and 22 min (240 k-points, 4 steps) on 16 vCPUs.", "VASP, BEEF-vdW single point with its error ensemble, 3 runs: from 27 s (2 atoms, 3,179 k-points) to 6.9 min (12 atoms, 240 k-points) on 16 vCPUs (AMD EPYC), summing to 8.4 min.", "Together these used 19 vCPU-hours."]}}